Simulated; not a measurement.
{"formula": "Rb3Dy2TmTe6", "space_group": "C2/m", "property": "refractive index and optical absorption", "method": {"name": "r²SCAN+rVV10 by independent particles, moved to HSE06's gap, without excitons, local fields, phonons or spin–orbit coupling", "program": "our DFT code", "known_error": "We have no test with 4f electrons held in the core, and in our tests on 54 other crystals with direct gaps over 1.2 eV, it missed the refractive index measured below the gap by 3% on average."}, "notes": ["If p, d or f levels of Te form a band edge, spin–orbit coupling mixes them, which can brighten a weak or forbidden transition, though not one that parity forbids. The 4f electrons of Dy and Tm are held in the core, so every transition from or to them is missing, and the real crystal can absorb light below these onsets.", "Spin–orbit coupling, which is left out, may lower the onsets.", "The onsets share the error of HSE06's gap. In our tests on six semiconductors with 4f electrons in the core, HSE06's gap was narrower than the measured one, mostly an edge of absorption, by 0.35 eV on average and by up to 0.6.", "Coordinates of k are in the reciprocal axes of the conventional cell.", "The remaining notes are on the crystal's structure and ground state.", "Dy and Tm are calculated as trivalent, with their 4f electrons held in the core, so those moments and levels are left out. Their PAW files are pslibrary's, regenerated with an added f projector that was set by agreement with VASP.", "Tm's empty 4f level may really lie below the conduction band, and narrow the gap.", "The ground state leaves out spin–orbit coupling, which may narrow its gap.", "The gap in r²SCAN+rVV10 is typically 20 to 30% too narrow, by our tests."], "structure": {"cell": {"a": 7.725, "b": 13.38, "c": 8.815, "beta": 106.98}, "sites": [["Rb", "2a", 0, 0, 0], ["Rb", "4g", 0, 0.3323, 0], ["Dy", "4h", 0, 0.1665, 0.5], ["Tm", "2d", 0, 0.5, 0.5], ["Te", "4i", 0.2366, 0, 0.701], ["Te", "8j", 0.232, 0.3348, 0.7005]], "relaxed_in": "r²SCAN+rVV10", "starting_structure": "a calculated one from the Alexandria database"}, "values": {"refractive_index_at_long_wavelengths": 2.47, "electronic_permittivity": 6.08, "refractive_index_at_589_nm": 2.74, "refractive_index_at_589_nm_by_polarisation": {"perpendicular to the ab plane": 2.56, "along b": 2.82, "along a": 2.82}, "birefringence_at_long_wavelengths": 0.148, "birefringence_at_589_nm": 0.261, "abbe_number": null, "onset_of_direct_absorption_at_1_per_μm_eV": 2.94, "onset_above_band_gap_eV": 0.99, "onset_of_direct_absorption_at_10_per_μm_eV": 3.0, "direct_absorption_at_589_nm_per_μm": 0, "efficiency_of_an_ideal_solar_cell_0.5_μm_thick_by_direct_absorption_percent": 3.3}, "ground_state": {"method": "r²SCAN+rVV10", "program": "our DFT code", "energy_above_hull_meV_per_atom": 0, "magnetic_order_without_4f_moments": "none"}, "notes_on_the_results": {"notes": ["Every transition is moved up by 0.41 eV, which makes the least direct gap 2.65 eV, as in HSE06. The band gap in HSE06 is 1.96 eV, and without phonons nothing is absorbed between the two.", "The transition across r²SCAN+rVV10's least direct gap, at a point near k = (0, 0.85, 0), is forbidden or nearly so: its Kane energy 2|p|²/m is under 0.01 eV. The first transition at that point whose mean Kane energy is 1 eV or more lies 0.50 eV higher.", "The polarisations' onsets lie close together: their spread, from where one reaches 1 per μm to where all do, is 0.02 eV.", "Up to 10 eV, the mean ε₂, smoothed by 0.1 eV, has peaks of 11 at 3.3 eV, 8.8 at 5.5 eV, 8.8 at 6.5 eV and 4.2 at 8.2 eV.", "The mean index rises by 0.3147 from 656 to 486 nm, for an Abbe number of 5.5, which doesn't count, since the crystal absorbs at or near those wavelengths.", "Sunlight (AM1.5G) offers 15.6 mA/cm² above the band gap of 1.96 eV, of which a film 500 nm thick on a mirror, with no reflection at its front, absorbs 2.2 by direct transitions. With only the radiative loss of a perfect absorber with that gap, a film's efficiency would be 3.3%. With so indirect a gap a real film also absorbs with a phonon's help, as silicon does, and could be far more efficient."]}, "run_times": {"this_property": ["Our DFT code, HSE06 single point with band energies (12 atoms, 3×3×3 k-mesh, bands at 7 k-points): 7.1 min on 16 vCPUs (Intel Xeon).", "Our DFT code, r²SCAN+rVV10 single point with independent-particle optics (12 atoms, 45 k-points, 167 bands, k·p interpolation between the k-points): 2.6 min on 4 vCPUs (Intel Xeon).", "Our DFT code, r²SCAN+rVV10 single point with independent-particle optics (12 atoms, 45 k-points, 1 k-point for the optics, 40 empty bands): 53 s on 4 vCPUs (Intel Xeon).", "Together these used 2.1 vCPU-hours."]}}